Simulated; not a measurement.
{"formula": "CsNdTe2", "space_group": "R-3m", "property": "Seebeck coefficient against doping and temperature", "of": {"carriers": "electrons"}, "method": {"name": "Boltzmann equation at a constant relaxation time, on HSE06's bands without spin–orbit coupling, as our own script fitted them to its levels and r²SCAN's", "program": "Our DFT code and BoltzTraP2 26.3.1", "known_error": "In our only tests with gaps over 1 eV in r²SCAN, on three oxides and TiCoSb, whose gaps reach 2.2 eV, it fell short of all 14 measured coefficients, typically by a third. Those tests were with spin–orbit coupling. Our checks add no k-points between the lines that a note describes, so a value can occasionally be off by several times what they show, above all where many bands cross near an edge, as in a supercell."}, "notes": ["Each mass is that of one parabolic band with as many electrons and the same conductivity or Seebeck coefficient.", "The values without an axis are for grains of all orientations side by side.", "While one sign of carrier conducts, the coefficient depends on how the relaxation time changes with energy, and not on its length. The second set of values has scattering in proportion to the density of states, which in doped crystals missed measurements by more, nearly always falling short, and sometimes had the wrong sign.", "The highest power factor is sought among the dopings of 10¹⁷ to 10²¹ per cm³ that give the coefficient the carriers' own sign, and leave the Fermi level within 0.5 eV of the gap.", "Doping only moves the Fermi level in the static crystal's bands, which is crude at 10²¹ per cm³. Phonon drag and polarons are left out, and whether the crystal can be so doped or so heated isn't calculated.", "The remaining notes are on the crystal's structure and ground state.", "Nd is calculated as trivalent, with its 4f electrons held in the core, so their moment and levels are left out. Its PAW file is pslibrary's, regenerated with an added f projector that was set by agreement with VASP.", "The gap in r²SCAN+rVV10 is typically 20 to 30% too narrow, by our tests.", "With spin–orbit coupling a gap in r²SCAN+rVV10 is usually too narrow, so it needn't be nearer the real one than the gap without.", "The ground state's values with spin–orbit coupling are our DFT code's without it, plus the changes that VASP finds in r²SCAN, since our DFT code can't add it with our PAW files that hold 4f electrons in the core."], "caution": "Some of these results are doubtful; see the notes after them.", "structure": {"cell": {"a": 4.624, "c": 26.644}, "sites": [["Cs", "3a", 0, 0, 0], ["Nd", "3b", 0, 0, 0.5], ["Te", "6c", 0, 0, 0.2324]], "relaxed_in": "r²SCAN+rVV10", "starting_structure": "a measured one from the Crystallography Open Database"}, "values": {"net_doping_per_cm3": [1e+18, 1e+19, 1e+20, 1e+21], "seebeck_coefficient_microvolt_per_K": {"300 K": [-516, -320, -141, -40], "600 K": [-609, -411, -221, -77], "900 K": [-664, -466, -273, -108]}, "seebeck_coefficient_with_scattering_by_density_of_states_microvolt_per_K": {"300 K": [-469, -273, -102, -15], "600 K": [-556, -359, -170, -38], "900 K": [-608, -410, -217, -64]}, "seebeck_coefficient_by_axis_microvolt_per_K": {"a": {"300 K": [-517, -321, -142, -43], "600 K": [-612, -414, -224, -83], "900 K": [-670, -472, -279, -115]}, "c": {"300 K": [-512, -316, -137, -26], "600 K": [-598, -400, -208, -49], "900 K": [-643, -445, -249, -70]}}, "conductivity_over_relaxation_time_1e18_per_ohm_m_s": {"300 K": [0.061, 0.61, 5.9, 51], "600 K": [0.058, 0.58, 5.7, 49], "900 K": [0.054, 0.54, 5.4, 47]}, "conductivity_over_relaxation_time_by_axis_1e18_per_ohm_m_s": {"a": {"300 K": [0.07, 0.7, 6.9, 62], "600 K": [0.067, 0.67, 6.6, 61], "900 K": [0.065, 0.65, 6.4, 60]}, "c": {"300 K": [0.043, 0.43, 4.1, 29], "600 K": [0.039, 0.39, 3.7, 26], "900 K": [0.034, 0.34, 3.3, 23]}}, "undoped_seebeck_coefficient_microvolt_per_K": {"900 K": -203}, "undoped_seebeck_coefficient_with_scattering_by_density_of_states_microvolt_per_K": {"900 K": -169}, "undoped_seebeck_coefficient_by_axis_microvolt_per_K": {"a": {"900 K": -94}, "c": {"900 K": -861}}, "undoped_conductivity_over_relaxation_time_1e18_per_ohm_m_s": {"900 K": 9.6e-05}, "undoped_conductivity_over_relaxation_time_by_axis_1e18_per_ohm_m_s": {"a": {"900 K": 0.00012}, "c": {"900 K": 4.1e-05}}, "undoped_carriers_of_each_sign_per_cm3": {"900 K": 1000000000000000.0}, "fermi_level_above_the_conduction_band_bottom_eV": {"300 K": [-0.09, -0.03, 0.05, 0.27], "600 K": [-0.24, -0.12, 0.02, 0.26], "900 K": [-0.41, -0.23, -0.04, 0.24]}, "conductivity_mass_in_electron_masses": {"300 K": [0.46, 0.46, 0.47, 0.56], "600 K": [0.49, 0.49, 0.5, 0.57], "900 K": [0.52, 0.52, 0.53, 0.59]}, "seebeck_mass_in_electron_masses": {"300 K": [1.2, 1.2, 1.2, 1.3], "600 K": [1.2, 1.2, 1.2, 1.3], "900 K": [1.3, 1.3, 1.3, 1.3]}, "highest_power_factor_over_relaxation_time_1e10_W_per_m_K2_s": {"300 K": 12, "600 K": 33, "900 K": 58}, "doping_at_that_power_factor_per_cm3": {"300 K": 1e+20, "600 K": 4e+20, "900 K": 6e+20}, "seebeck_coefficient_at_that_power_factor_microvolt_per_K": {"300 K": -128, "600 K": -131, "900 K": -141}, "gap_of_these_bands_eV": 1.88}, "ground_state": {"method": "r²SCAN+rVV10", "program": "our DFT code", "energy_above_hull_meV_per_atom": 0, "magnetic_order_without_4f_moments": "none"}, "notes_on_the_results": {"notes": ["The bands are r²SCAN's, corrected by a fit to HSE06's own levels at 56 k-points. Near the edges the fit misses a point that is left out of it by about 1 meV, on average.", "The bands have a gap of 1.88 eV, against a gap of 1.54 eV in r²SCAN. The 4f electrons of Nd are held in the core. That leaves out their moments, which would scatter the carriers, and their levels, which may lie in the gap and trap them.", "Within 0.3 eV of their bottom, the conduction bands have minima at the zone-boundary point k = (0, 0.5, 1) (3 valleys). Here k is in the reciprocal axes of the conventional cell. Valleys with a barrier of under 15 meV between them count as one. Where two bands cross, the interpolation can make the crossing look like a valley.", "These bands leave out spin–orbit coupling, which our DFT code can't give with the PAW files that we made to hold 4f in the core. It would change the coefficient wherever it splits or moves a band's edge. In VASP's r²SCAN, the bands have a gap of 1.25 eV with it, and a gap of 1.54 eV without.", "The sums count the calculated bands' states within 1.2 eV of the band edges, with BoltzTraP2's limit on the Fermi function's argument (fd._FD_XMAX) set to 60. For the second set, our script finds the mean squared velocity at each energy in bins of 0.005 meV, on up to eight randomly shifted k-meshes.", "BoltzTraP2 interpolated the bands from 467 k-points that symmetry leaves distinct, and misses further points near the edges by about 2 meV. The crystal's lattice planes lie up to 8.9 Å apart, so each k-point near a band edge was put on a line of 16 across the zone, at right angles to those planes. As a check, the sums were repeated with lines of half as many, and with a Fourier series that is smoother from one line to the next, each time with other random shifts. That changes the given tables of Seebeck coefficients and conductivities by 1% or less, with a coefficient's size taken as at least 86 μV/K and at most 500.", "The undoped values hang on the gap, and the coefficient above all on the assumption that electrons and holes have the same relaxation time. At 900 K they hold only for a perfect crystal, since a real one's defects can outnumber so few carriers. At 300 and 600 K so few carriers cross the gap that they aren't given.", "The remaining notes are on the crystal's structure and ground state.", "The ground state's band edges weren't searched for again with spin–orbit coupling, so its gap with that may be too wide."]}, "run_times": {"this_property": ["Our DFT code, r²SCAN single point, 2 runs (4 atoms): 7 s (50 k-points) and 9 s (256 k-points) on 4 vCPUs (AMD EPYC).", "Our DFT code, r²SCAN single point with band energies, 7 runs (4 atoms, 50 k-points): from 6 s (bands at 8 k-points) to 15 s (bands at 118 k-points) on 4 vCPUs (AMD EPYC), summing to 63 s.", "Gaussian-process model of a hybrid's correction to the bands, 3 runs: 1 s each on 4 vCPUs (Intel Xeon), summing to 3 s.", "Our DFT code, HSE06 single point with band energies, 2 runs (4 atoms, 32 k-points, light settings): 71 s (bands at 20 k-points) and 89 s (bands at 28 k-points) on 16 vCPUs (AMD EPYC).", "Our DFT code, r²SCAN single point with band energies, 2 runs (4 atoms, 50 k-points): 9 s (bands at 143 k-points) and 16 s (bands at 144 k-points) on 16 vCPUs (Intel Xeon).", "BoltzTraP2, band interpolation and Boltzmann transport, 3 runs (4 atoms, 6 bands): from 13 s to 22 s (both of those: 467 irreducible k-points) on 4 vCPUs (Intel Xeon), summing to 54 s.", "BoltzTraP2, band interpolation and search for valleys (4 atoms, 6 bands, 186 irreducible k-points): 4 s on 4 vCPUs (Intel Xeon).", "Together these used 59 vCPU-minutes."]}}